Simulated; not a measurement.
{"formula": "CaAu2O4", "space_group": "I4_1/a", "property": "Bader charges", "method": {"name": "r²SCAN, with Bader's analysis of the density", "program": "our DFT code", "known_error": "In our tests on over 100 crystals, our DFT code's and VASP's mean charges of an element differed by 0.01 e in the median, and by about 0.3 e at most, in perchlorates, where our DFT code's match a calculation with all the electrons."}, "notes": ["A Bader charge is not an oxidation state: in a salt it's usually smaller, and in an alloy it also counts how the atoms share the space.", "Our own script averages the atoms' charges, and gives any maximum of the density on a bond between two like atoms of a non-metal or metalloid to those atoms.", "The values leave out spin–orbit coupling.", "The remaining notes are on the crystal's structure and ground state.", "The measured crystal that matches it was made under high pressure, and may be only metastable at normal pressure.", "In our tests on compounds of Rh, Ir, Pd, Pt or Au with oxygen or a halogen, the gap in r²SCAN was typically 30 to 50% narrower than HSE06's, which may itself be too wide.", "With spin–orbit coupling a gap in r²SCAN is usually too narrow, so it needn't be nearer the real one than the gap without."], "values": {"mean_charges_e": {"Ca": 1.65, "Au": 1.14, "O": -0.98}, "mean_basin_volumes_Å3": {"Ca": 11.8, "Au": 15.4, "O": 12.1}}, "structure": {"origin_choice": 2, "cell": {"a": 6.012, "c": 10.069}, "sites": [["Ca", "4a", 0, 0.25, 0.125], ["Au", "8d", 0, 0, 0.5], ["O", "16f", 0.1564, 0.0445, 0.3256]], "relaxed_in": "r²SCAN", "starting_structure": "a measured one from the Crystallography Open Database"}, "ground_state": {"method": "r²SCAN", "program": "our DFT code", "energy_above_hull_meV_per_atom": 0, "magnetic_order": "none"}, "run_times": {"this_property": ["Our DFT code, r²SCAN single point with Bader charges (14 atoms, 6×6×6 k-mesh): 11 s on 4 vCPUs (AMD EPYC)."]}}